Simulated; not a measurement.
{"formula": "SrZnPF", "space_group": "P4/nmm", "property": "point defect", "of": {"defect": "F on P's site"}, "method": {"name": "r²SCAN supercell at one k-point, searched from several starting structures in PBEsol, relaxed in VASP, given its energies by single points in our DFT code, corrected for its size, and set against HSE06's band edges", "program": "VASP 6.6.1 for the supercells' structures, with our DFT code for their energies, our DFT code for the band edges and the permittivity, and pydefect 0.10.1 for the correction", "known_error": "This sort of defect wasn't checked systematically, but donors' levels deeper than 0.1 eV were 0.4 eV from measured ones on average, and anion vacancies' 0.6 eV; formation energies were 0.5 eV off for Schottky and Frenkel pairs, nearly all in halides, and a like calculation of neutral oxygen vacancies was 0.8 eV off. All those tests but the oxygen vacancies' had VASP's energies for the supercells, and not our DFT code's. The cells weren't relaxed again in our DFT code, which would usually change the energies only slightly. A capture's relaxation and emission peak are more sensitive to that."}, "notes": ["Charges from +2 to 0 were calculated, in a supercell of 64 atoms whose images lie 11.4 Å apart. There, at one mean-value k-point, away from Γ, VASP relaxed eleven defect structures with PBEsol, and then, with r²SCAN, the best at each charge that the defect held. A relaxation stops, often at its first step in the second functional, once it is predicted to gain under 4 meV more in the first or 8 meV in the second, and that gain is counted. One that runs out of steps may have up to 50 meV left. The size correction (after Kumagai and Oba) uses a static permittivity of 12.1 to 16.5 by axis.", "F₂ is taken as no richer than at 1000 K and 1 bar, and all else is at 0 K.", "Only the nearest neighbours are listed, so longer bonds may be left out.", "The remaining notes are on the crystal's structure and ground state.", "The gap in r²SCAN is typically 20 to 30% too narrow, by our tests."], "caution": "Some of these results are doubtful; see the notes after them.", "structure": {"origin_choice": 2, "cell": {"a": 4.013, "c": 9.014}, "sites": [["Sr", "2c", 0.25, 0.25, 0.3412], ["Zn", "2a", 0.75, 0.25, 0], ["P", "2c", 0.25, 0.25, 0.8392], ["F", "2b", 0.75, 0.25, 0.5]], "relaxed_in": "r²SCAN", "starting_structure": "a measured one from the Crystallography Open Database"}, "values": {"host_band_gap_eV": 1.71, "stable_charges": [2, 0], "further_charges_may_be_stable": true, "transition_levels": [{"charges": "+2/0", "above_valence_band_eV": 0.41, "below_conduction_band_eV": 1.3}], "formation_energy_with_fermi_level_at_valence_band_top_eV": {"+2": 1.04, "+1": 1.54, "0": 1.86}, "formation_energy_with_fermi_level_in_mid_gap_eV": 1.86, "growth_for_these_energies": {"favours_the_defect": "most", "chemical_potentials_from_elements_at_0_K_eV": {"F": -4.93, "P": -0.69}, "in_equilibrium_with": ["elemental Zn", "solid SrF₂ from the Materials Project"]}, "opposite_growth": {"chemical_potentials_from_elements_at_0_K_eV": {"F": -5.23, "P": -0.27}, "in_equilibrium_with": ["solid SrZn₂P₂ from the Materials Project", "solid SrP₂ from the Materials Project"], "adds_to_formation_energy_eV": 0.72}, "capture_of_a_carrier": {"charge_before": 2, "captures": "electron", "zero_phonon_line_eV": 1.22, "relaxation_energy_eV": 0.66, "mean_phonon_energy_meV": 20, "huang_rhys_factor": 33.2, "classical_barrier_to_nonradiative_capture_eV": 0.12, "emission_peak_if_radiative_eV": 0.55, "emission_width_at_300_K_eV": 0.45}}, "ground_state": {"method": "r²SCAN", "program": "our DFT code", "energy_above_hull_meV_per_atom": 0, "magnetic_order": "none"}, "notes_on_the_results": {"notes": ["Aligned by the mean electrostatic potential, HSE06's valence-band top lies 0.29 eV below r²SCAN's, and its conduction-band bottom 0.23 eV above r²SCAN's, whose gap is 1.19 eV with the supercell's settings. Unless it is said below, a deep level stays put while those edges move, so its depth changes by that edge's shift.", "The formation energies and levels are from single points in our DFT code with r²SCAN, at the same k-point, on the structures that VASP relaxed: the perfect cell's and the defect's at charges of +2, +1 and 0. The elements' energies are our DFT code's too, as the chemical potentials are. The structures, the spins, the orbitals that decide which states count and the relaxation that follows a capture are VASP's. So are r²SCAN's own gap and band edges above.", "The level (+2/0) takes more than one electron at once, but there the charge +1 lies 0.09 eV higher, so near that a negative U isn't shown.", "At a charge of +2, it has 4 Sr at 2.80 to 3.06 Å, 4 F at 3.06 to 3.17 Å and 4 Zn at 3.12 to 3.27 Å, where P had 4 Zn at 2.48 Å and 4 Sr at 3.27 Å, and lies 0.7 Å off the site. At a charge of 0, it has 5 Sr at 2.68 to 3.11 Å and 4 F at 2.71 to 2.74 Å, where P had 4 Zn at 2.48 Å and 4 Sr at 3.27 Å (of which 4 Zn are now 3.50 Å away), and lies 1.4 Å off the site.", "At a charge of +2 the defect can capture an electron from the conduction-band bottom, which frees 1.22 eV. The atoms then move, by 4.6 amu^½ Å in mass-weighted distance, and give 0.66 eV to phonons, so the emission peaks at 0.55 eV. Of that relaxation, 0.19 eV is the correction for the cell's size, mostly for the ions' polarisation beyond it. The motion and its forces are only those within the cell. By the forces that set off that motion, the phonons' mean energy is 20 meV, and so the Huang–Rhys factor is 33. That makes the band 0.27 eV wide at half its height in the cold, and 0.45 eV at 300 K. The two states' parabolas cross 0.12 eV up, which is the classical barrier to capture without light. Any error in HSE06's gap passes into these energies. This capture is at the level (+2/+1), 0.50 eV above the valence-band top and 1.22 eV below the conduction-band bottom. That isn't among the levels above, since the state at a charge of +1 misses being stable by 0.09 eV where it comes nearest. In that state, with one unpaired electron and 62% of the atoms' spin on three Zn, two P and one F, it has 4 Sr at 2.49 to 3.27 Å, 3 F at 2.73 to 2.99 Å and 1 Zn at 2.96 Å, where P had 4 Zn at 2.48 Å and 4 Sr at 3.27 Å (of which 3 Zn are now 3.28 to 3.53 Å away), and lies 1.1 Å off the site. Stiff modes rule the phonons' mean energy, so the Huang–Rhys factor is a lower bound. In our tests in GaN, this method's emission peaks were 0.15 to 0.9 eV too low.", "No run was made at a negative charge, since the search stops where PBEsol shows no level of the defect's own for more electrons, so such a state isn't ruled out."]}, "run_times": {"this_property": ["Our DFT code, r²SCAN single point (8 atoms, 64 k-points): 5 s on 4 vCPUs (AMD EPYC).", "Our DFT code, HSE06 single point (8 atoms, 147 k-points): 21 s on 16 vCPUs (AMD EPYC).", "Our DFT code, r²SCAN single point with band energies (8 atoms, 128 k-points, bands at 4 k-points): 7 s on 4 vCPUs (AMD EPYC).", "Our DFT code, r²SCAN DFPT Γ-point phonons, permittivity and Born charges with their ground state (8 atoms, 144 k-points, 1,152-point k-mesh for the density and further k-points of its own for the field's response): 47 s on 16 vCPUs (AMD EPYC).", "pydefect, finite-size charge corrections, 11 runs: 2 to 4 s each on 4 vCPUs, summing to 27 s.", "Our DFT code, r²SCAN single point, 4 runs (64 atoms, 1 k-point): from 18 s (charged cell) to 40 s (spin-polarised, charged cell) on 4 vCPUs (Intel Xeon), summing to 1.7 min.", "Its runs, timed or not, include those on the perfect crystal, and any on an element, but not those behind its hull of competing phases."]}}